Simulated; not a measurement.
{"formula": "Fe3Si", "space_group": "Fm-3m", "property": "the elastic constants, and the bulk, shear and Young's moduli", "method": {"name": "small strains, starting from the crystal as relaxed in optB88-vdW", "program": "VASP 6.6.1", "run_in": "optB88-vdW", "as_run": ["VASP strained the relaxed crystal, in optB88-vdW."], "in_general": "The cell is strained slightly along each independent direction, its atoms are relaxed, and the elastic constants are read from the stresses, in the ground state's own method and magnetic order. The moduli are Hill's means for a dense polycrystal at 0 K. They say how a perfect crystal gives at first, and nothing of when it yields or breaks. Our DFT code, VASP or ABINIT gives the forces and stresses, and our own scripts fit the constants to them. Outside our DFT code they also relax the atoms, and they correct VASP's stress for its cutoff."}, "notes": ["VASP strained the relaxed crystal, in optB88-vdW."], "structure": {"cell": {"a": 5.598}, "sites": [["Fe", "4a", 0, 0, 0], ["Fe", "8c", 0.25, 0.25, 0.25], ["Si", "4b", 0.5, 0.5, 0.5]], "relaxed_in": "optB88-vdW", "starting_structure": "a measured one from the Crystallography Open Database"}, "values": {"bulk_modulus_in_GPa": 220, "shear_modulus_in_GPa": 94, "Young's_modulus_in_GPa": 248}, "notes_on_the_results": {"notes": ["Elastic constants in GPa (atoms relaxed under strains of about 2%): C₁₁ = 292, C₁₂ = 184, C₄₄ = 137.", "A polycrystal, by Hill's mean: bulk modulus 220 GPa, shear modulus 94.5 GPa, Young's modulus 248 GPa, Poisson's ratio 0.31."]}, "run_times": {"this_calculation": ["The learned potential PET-OMat, finite-difference Hessian to precondition DFT's relaxation, 3 runs (4 atoms): 1 to 8 s each on 4 vCPUs (AMD EPYC), summing to 17 s.", "VASP, optB88-vdW relaxation in a fixed cell for the elastic constants, 3 runs (4 atoms, 19×19×19 k-mesh, spin-polarised): from 2.5 min (1 step) to 15 min (3 steps) on 16 vCPUs (AMD EPYC), summing to 29 min.", "Together these used 7.9 vCPU-hours."]}}